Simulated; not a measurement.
{"formula": "CuInO2", "space_group": "P6_3/mmc", "property": "point defect", "of": {"defect": "F on O's site"}, "method": {"name": "r²SCAN supercell at one k-point, searched from several starting structures in PBEsol, corrected for its size, and set against HSE06's band edges", "program": "VASP 6.6.1, with our DFT code for the band edges and the permittivity, and pydefect 0.10.1 for the correction"}, "notes": ["Charges from +1 to −1 were calculated, in a supercell of 72 atoms whose images lie 9.9 Å apart. There, at one mean-value k-point, away from Γ, VASP relaxed ten defect structures with PBEsol, and then, with r²SCAN, the best at each charge that the defect held. A relaxation stops, often at its first step in the second functional, once it is predicted to gain under 4 meV more in the first or 8 meV in the second, and that gain is counted. One that runs out of steps may have up to 50 meV left. The size correction (after Kumagai and Oba) uses a static permittivity of 6.7 to 9.0 by axis.", "F₂ and O₂ are taken as no richer than at 1000 K and 1 bar, and all else is at 0 K.", "Only the nearest neighbours are listed, so longer bonds may be left out.", "The remaining notes are on the crystal's structure and ground state.", "r²SCAN binds monovalent Cu in oxides too weakly against divalent Cu and the metal, by about 0.1 eV for each Cu atom in our test against measurement. So it makes Cu₂O unstable against CuO and Cu, though the real one is stable.", "r²SCAN puts Cu's and Ag's filled d levels too high, so such a compound's gap is typically 0.8 to 1.5 eV too narrow, and can close."], "caution": "Some of these results are doubtful; see the notes after them.", "values": {"host_band_gap_eV": 1.68, "stable_charges": [1, 0], "transition_levels": [{"charges": "+1/0", "above_valence_band_eV": 1.58, "below_conduction_band_eV": 0.1, "kind": "shallow donor"}], "formation_energy_with_fermi_level_at_valence_band_top_eV": {"+1": 0.31, "0": 1.89}, "formation_energy_with_fermi_level_in_mid_gap_eV": 1.15, "growth_for_these_energies": {"favours_the_defect": "most", "chemical_potentials_from_elements_at_0_K_eV": {"F": -3.06, "O": -1.54}, "in_equilibrium_with": ["the phases into which the crystal would decompose, in its place", "elemental Cu", "solid CuO from the Materials Project", "solid In₂O₃ from the Materials Project", "solid InOF from the Materials Project"]}}, "structure": {"cell": {"a": 3.307, "c": 11.545}, "sites": [["Cu", "2c", "1/3", "2/3", 0.25], ["In", "2a", 0, 0, 0], ["O", "4f", "1/3", "2/3", 0.0916]], "relaxed_in": "r²SCAN", "starting_structure": "a calculated one from the Open Quantum Materials Database"}, "ground_state": {"method": "r²SCAN", "program": "our DFT code", "energy_above_hull_meV_per_atom": 21, "magnetic_order": "none"}, "notes_on_the_results": {"notes": ["Aligned by the mean electrostatic potential, HSE06's valence-band top lies 0.79 eV below r²SCAN's, and its conduction-band bottom 0.20 eV above r²SCAN's, whose gap is 0.69 eV with the supercell's settings. Unless it is said below, a deep level stays put while those edges move, so its depth changes by that edge's shift.", "The level (+1/0) is shallow: no deeper state of its electron was found by a search that began in PBEsol, and a hydrogen-like model with a calculated band mass of 0.5 free-electron masses binds it by roughly 0.1 eV.", "At a charge of +1, it has 1 Cu at 1.89 Å and 3 In at 2.34 Å, where O had 1 Cu at 1.83 Å and 3 In at 2.18 Å.", "These energies put the crystal 21 meV per atom above its competing phases of other formulas, which is within the functional's error, so it is taken as level with them, which narrows the chemical potentials' range or fixes them.", "At a charge of −1 the extra electrons spread widely from each of the search's usual starting structures that settled in PBEsol, whose conduction band lies too low. So four distorted starting structures were relaxed again at a k-point where that band lies 1.10 eV higher. None gave a settled structure with those electrons localised in the gap. A DX centre isn't ruled out."], "on_the_method": {"known_error": "Twenty donors' levels were 0.15 eV from measured ones on average, but the seven deeper than 0.1 eV were 0.4 off and the worst 1.4; formation energies were 0.5 eV off for Schottky and Frenkel pairs, nearly all in halides, and a like calculation of neutral oxygen vacancies was 0.8 eV off."}}, "run_times": {"this_property": ["Our DFT code, r²SCAN single point (8 atoms, 98 k-points): 5 s on 4 vCPUs (AMD EPYC).", "Our DFT code, HSE06 single point with band energies (8 atoms, 192 k-points, bands at 2 k-points): 37 s on 16 vCPUs (AMD EPYC).", "Our DFT code, r²SCAN single point with band energies (8 atoms, 243 k-points, bands at 4 k-points): 5 s on 4 vCPUs (AMD EPYC).", "Our DFT code, r²SCAN DFPT Γ-point phonons, permittivity and Born charges with their ground state (8 atoms, 300 k-points, further k-points of its own for the field's response): 36 s on 16 vCPUs (AMD EPYC).", "pydefect, finite-size charge corrections, 9 runs: 2 s each on 4 vCPUs (Intel Xeon), summing to 18 s.", "Its runs, timed or not, include those on the perfect crystal, and any on an element, but not those behind its hull of competing phases."]}}